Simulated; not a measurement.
{"formula": "Rb2LiRhBr6", "space_group": "P-3m1", "property": "spin–orbit splittings at the band edges", "method": {"name": "r²SCAN with spin–orbit coupling", "program": "dft", "known_error": "In our tests on 11 semiconductors with no atom heavier than tellurium, r²SCAN's split-off energies were typically 5% under the measured ones (in Carrier and Wei, arXiv:cond-mat/0403409), while its gaps are usually too narrow, and its spin splittings have had only one test against measurement (Sakano et al., arXiv:1205.3005)."}, "notes": ["The bands, and so the gap, were made self-consistent with spin–orbit coupling, with no atom moved.", "The crystal has an inversion, which with time reversal keeps every level twofold, so no band's spins are split.", "The remaining notes are on the crystal's structure and ground state.", "The crystal lies 6 meV per atom above another structure of this formula, one from our own calculations in space group Pnnm.", "In our tests on compounds of Rh, Ir, Pd, Pt or Au with oxygen or a halogen, the gap in r²SCAN+rVV10 was typically 30 to 50% narrower than HSE06's, which may itself be too wide."], "structure": {"cell": {"a": 7.266, "c": 6.295}, "sites": [["Rb", "2d", "1/3", "2/3", 0.2701], ["Li", "1a", 0, 0, 0], ["Rh", "1b", 0, 0, 0.5], ["Br", "6i", 0.1623, 0.8377, 0.7295]], "relaxed_in": "r²SCAN+rVV10", "starting_structure": "a calculated one, made by putting other elements into a structure from the Materials Project or the Crystallography Open Database and relaxing it with the learned potential PET-OMat"}, "values": {"r²SCAN_gap_without_the_coupling_eV": 1.67, "r²SCAN_gap_with_the_coupling_eV": 1.63, "valence_top_at": "M", "conduction_bottom_at": "L", "valence_spin_splitting_meV": 0, "valence_spin_splitting_coefficient_α_eV_Å": 0, "conduction_spin_splitting_meV": 0, "conduction_spin_splitting_coefficient_α_eV_Å": 0}, "ground_state": {"method": "r²SCAN+rVV10", "program": "dft", "energy_above_hull_meV_per_atom": 6, "magnetic_order": "none"}, "notes_on_the_results": {"notes": ["Without the coupling, neither edge is a threefold level that lies clear of the other bands, so no split-off energy is given."]}, "run_times": {"this_property": ["r²SCAN single point, 2 runs (10 atoms): 6 s (48 k-points) and 14 s (150 k-points) on 4 vCPUs.", "r²SCAN single point with band energies, 3 runs (10 atoms, 48 k-points): from 9 s (bands at 11 k-points) to 26 s (bands at 41 k-points) on 4 vCPUs (Intel Xeon), summing to 46 s.", "r²SCAN+SOC single point with band energies (10 atoms, 48 k-points, with a search for the band edges over many further k-points): 9 s on 16 vCPUs (AMD EPYC).", "Together these used 6.8 vCPU-minutes."]}}